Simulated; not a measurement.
{"formula": "Y2AgAuO4", "space_group": "P-6m2", "property": "piezoelectric response", "method": {"name": "r²SCAN, from the Berry phases and stresses of strained cells, the Born charges and the vibrations at Γ, at 0 K", "program": "dft", "known_error": "In our tests of r²SCAN on three crystals like wurtzite, d₃₃ was 2 to 20% from the measured one, and a soft crystal's coefficients, or those whose electrons' and atoms' parts largely cancel, can be much further off."}, "notes": ["The coefficients are the independent ones of one domain, in Voigt's notation, with x along a and y in the plane of a and b. e is for a held strain, and d for a free crystal. Both change sign in the inverted crystal.", "The values leave out spin–orbit coupling.", "The remaining notes are on the crystal's structure and ground state.", "r²SCAN puts Cu's and Ag's filled d levels too high, so such a compound's gap is typically 0.8 to 1.5 eV too narrow, and can close.", "With spin–orbit coupling a gap in r²SCAN is usually too narrow, so it needn't be nearer the real one than the gap without."], "caution": "Some of these results are doubtful; see the notes after them.", "structure": {"cell": {"a": 3.529, "c": 12.233}, "sites": [["Ag", "1a", 0, 0, 0], ["Y", "2h", "1/3", "2/3", 0.2528], ["Au", "1f", "2/3", "1/3", 0.5], ["O", "2g", 0, 0, 0.1682], ["O", "2i", "2/3", "1/3", 0.3348]], "relaxed_in": "r²SCAN", "starting_structure": "a calculated one from the Open Quantum Materials Database"}, "values": {"largest_longitudinal_e_C_per_m2": 0.07, "largest_longitudinal_d_pC_per_N": 0.6, "largest_shear_d_pC_per_N": 1.2, "size_of_hydrostatic_d_pC_per_N": 0.0, "largest_longitudinal_g_mV_m_per_N": 6.1, "largest_thickness_coupling_k2_percent": 0.0, "largest_shear_thickness_coupling_k2_percent": 0.1, "largest_clamped_film_e31f_C_per_m2": 0.09, "largest_harvesting_figure_GPa": 0.09, "e_C_per_m2": {"e22": 0.07}, "d_pC_per_N": {"d22": 0.6}, "elastic_constants_GPa": {"C11": 179, "C12": 64.9, "C13": 87.9, "C33": 276, "C44": 8.5}}, "ground_state": {"method": "r²SCAN", "program": "dft", "energy_above_hull_meV_per_atom": 51, "magnetic_order": "none"}, "notes_on_the_results": {"notes": ["The longitudinal e is largest in size along the lattice's [1 −1 0], at +0.07 C/m². Of that, 0.00 comes from the electrons with the atoms held, and +0.07 from the atoms' shifts, to which the vibration at 396 cm⁻¹ (99% O, by kinetic energy) gives +0.09.", "A plate's most nearly longitudinal thickness vibration has a coupling k² of under 0.1%, however the plate is cut. A shear thickness vibration's k² is up to 0.1%, with the normal along a. Its motion is along (x, y, z) = (0.00, 1.00, 0.00), with an e of 0.07 C/m² in size and a stiffness at zero field of 57.2 GPa. The static permittivity along that normal is 11.2.", "In a film that its substrate holds in the plane, the transverse coefficient e₃₁,f, which is the charge on its faces for a stretch in the plane, is up to 0.09 C/m² in size, with the film's normal along the lattice's [1 −1 0]. With that normal, e₃₁,f is −0.09 C/m² for a stretch along (x, y, z) = (0.50, 0.87, 0.00), against −0.03 for one across that. Of the −0.09, 0.00 comes from the electrons with the atoms held, and −0.09 from the atoms' shifts, to which the vibration at 396 cm⁻¹ (99% O, by kinetic energy) gives −0.12. The harvesting figure e₃₁,f²/ε is up to 0.09 GPa, with the normal along the lattice's [1 −1 0], where the film's relative permittivity is 11.2.", "In size, the largest longitudinal d is 0.6 pC/N, along the lattice's [1 −1 0]. The largest voltage coefficient g of a plate with electrodes on its faces, which is d over the free crystal's permittivity, both along its normal, is 6.1 mV m/N, along the lattice's [1 −1 0]. The largest shear coefficient of any cut is 1.2 pC/N in size, with the field along a, and the shear in a plane that contains the field. The crystal isn't polar, so an equal pressure on all sides gives no polarisation.", "No total e here reaches 0.1 C/m², and two programs' values can differ by 0.02 C/m², so e and the figures that follow from it are rough.", "A run warned that its k-mesh is coarse for the Berry phase, since the states at two neighbouring points overlap by only 0.80. So e and the figures that follow from it may be off, by an amount that we haven't tested."]}, "run_times": {"this_property": ["r²SCAN DFPT Γ-point phonons, permittivity and Born charges with their ground state (8 atoms, 98 k-points, further k-points of its own for the field's response): 72 s on 4 vCPUs (Intel Xeon).", "r²SCAN single point with Berry-phase polarisation, 5 runs (8 atoms, 98 k-points): 10 to 14 s each on 4 vCPUs (Intel Xeon), summing to 60 s.", "Together these used 8.8 vCPU-minutes."]}}